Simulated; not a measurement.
{"formula": "YHf2Pd9", "space_group": "P4/mmm", "property": "plasma frequency and Fermi velocity", "method": {"name": "r²SCAN", "program": "The DFT code and BoltzTraP2 26.3.1", "known_error": "In our tests on 28 metals, its plasma frequencies missed the measured ones by 13% in the median and were mostly too high, most of all in the magnets Fe and FeSn, at 1.7 and 2.6 times the measured."}, "notes": ["BoltzTraP2 interpolated the bands from 115 irreducible k-points. The sums over the Fermi surface are at 300 K, without spin–orbit coupling. The plasma frequency is Drude's, unscreened. All electrons are taken to have one mean free path λ, which isn't calculated. Correlations that make electrons heavier are left out."], "structure": {"cell": {"a": 4.012, "c": 12.077}, "sites": [["Y", "1a", 0, 0, 0], ["Hf", "2g", 0, 0, 0.3344], ["Pd", "1c", 0.5, 0.5, 0], ["Pd", "2e", 0, 0.5, 0.5], ["Pd", "2h", 0.5, 0.5, 0.338], ["Pd", "4i", 0, 0.5, 0.1761]], "relaxed_in": "r²SCAN", "starting_structure": "a calculated one from the Alexandria database"}, "values": {"plasma_frequency_eV": 3.54, "rms_fermi_velocity_1e5_m_per_s": 8.14, "resistivity_times_mean_free_path_1e-16_ohm_m2": 33.5, "lowest_plasma_frequency_eV": 3.4, "highest_plasma_frequency_eV": 3.61, "resistivity_times_mean_free_path_along_best_axis_1e-16_ohm_m2": 30.8, "resistivity_times_mean_free_path_along_worst_axis_1e-16_ohm_m2": 40.6}, "ground_state": {"method": "r²SCAN", "program": "dft", "energy_above_hull_meV_per_atom": 0, "magnetic_order": "none"}, "notes_on_the_results": {"notes": ["The plasma frequency is 3.61 eV in the ab plane and 3.40 along c, with a root mean square of 3.54. On their own k-mesh, these sums have 0.12 states per eV and atom at the Fermi level.", "The resistivity times λ is 30.8 × 10⁻¹⁶ Ω m² in the ab plane and 40.6 along c, with a harmonic mean of 33.5."]}, "run_times": {"this_property": ["r²SCAN single point with band energies (12 atoms, 256 k-points, bands at 50 k-points): 31 s on 4 vCPUs (AMD EPYC).", "r²SCAN single point with band energies, 2 runs (12 atoms, 256 k-points): 12 s (bands at 115 k-points) and 32 s (bands at 320 k-points) on 16 vCPUs (AMD EPYC).", "BoltzTraP2, band interpolation and Boltzmann transport, 2 runs (12 atoms, 5 bands): 13 s (50 irreducible k-points) and 13 s (115 irreducible k-points) on 4 vCPUs (AMD EPYC).", "Together these used 16 vCPU-minutes."]}}